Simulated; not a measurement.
{"formula": "CsTaWO6", "space_group": "Imma", "property": "effective masses", "method": {"name": "r²SCAN without spin–orbit coupling or phonons, as the bare bands' conductivity masses, averaged over each edge's carriers at 300 K", "program": "The DFT code and BoltzTraP2 26.3.1", "known_error": "In our tests against HSE06 with spin–orbit coupling, r²SCAN's mean masses were 8% off for the electrons of 12 semiconductors and 13% off for the holes of nine, which were mostly too light."}, "notes": ["A carrier's mass is the harmonic mean over directions.", "The distance to the next band is the least at one k-point, among the states within 0.1 eV of the edge.", "Spin–orbit coupling on its heavy atoms can change the masses markedly.", "Coordinates of k are in the reciprocal axes of the conventional cell.", "The remaining notes are on the crystal's structure and ground state.", "In a wide-gap oxide of Ti, V, Nb, Ta, Mo or W, the gap in r²SCAN is typically 0 to 15% below the measured edge of absorption, by our tests.", "With spin–orbit coupling a gap in r²SCAN is usually too narrow, so it needn't be nearer the real one than the gap without."], "values": {"electron_mass_mₑ": 2.0, "electron_masses_by_direction_mₑ": {"along a": 0.92, "along c": 3.9, "along b": 5.2}, "electron_density_of_states_mass_mₑ": 2.0, "effective_density_of_conduction_states_at_300_K_per_cm3": 7.3e+19, "conduction_bottom_at": "Γ", "distance_to_the_next_conduction_band_eV": 0.07, "hole_mass_mₑ": 2.3, "hole_masses_by_direction_mₑ": {"along b": 1.4, "along c": 2.8, "along a": 5.1}, "hole_density_of_states_mass_mₑ": 6.1, "effective_density_of_valence_states_at_300_K_per_cm3": 3.8e+20, "valence_top_at": "near k = (0, 0.68, 0)", "distance_to_the_next_valence_band_eV": 0.0}, "structure": {"cell": {"a": 7.31, "b": 7.376, "c": 10.401}, "sites": [["Cs", "4e", 0, 0.25, 0.6276], ["Ta", "4a", 0, 0, 0], ["W", "4c", 0.25, 0.25, 0.25], ["O", "4e", 0, 0.25, 0.3075], ["O", "4e", 0, 0.25, 0.9366], ["O", "16j", 0.1895, 0.0686, 0.1275]], "relaxed_in": "r²SCAN", "starting_structure": "a calculated one from the Materials Project"}, "ground_state": {"method": "r²SCAN", "program": "dft", "energy_above_hull_meV_per_atom": 7, "magnetic_order": "none"}, "notes_on_the_results": {"notes": ["The remaining notes are on the crystal's structure and ground state.", "The crystal lies 7 meV per atom above another structure of this formula, one from our own calculations in space group Ima2."]}, "run_times": {"this_property": ["r²SCAN single point with band energies, 6 runs (18 atoms, 45 k-points): from 4 s (bands at 38 k-points) to 23 s (bands at 242 k-points) on 16 vCPUs (AMD EPYC), summing to 85 s.", "r²SCAN single point with band energies (18 atoms, 45 k-points, bands at 1 k-point): 7 s on 4 vCPUs (AMD EPYC).", "BoltzTraP2, band interpolation and Boltzmann transport (18 atoms, 11 bands, 590 irreducible k-points): 20 s on 4 vCPUs (Intel Xeon).", "Together these used 24 vCPU-minutes."]}}